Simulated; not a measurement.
{"formula": "P3N5", "space_group": "Imm2", "property": "infrared spectrum", "method": {"name": "r²SCAN, from the harmonic vibrations at Γ and the Born charges", "program": "dft", "known_error": "In our tests of r²SCAN on 200 measured infrared and Raman lines of 41 crystals, half of the frequencies were within 1.6% and nine in ten within 7%, soft ones worst, but no intensity was compared with a measurement."}, "notes": ["By symmetry, the optical modes are 3A2, seen in Raman spectra alone; and 7A1 + 4B1 + 7B2, seen in both Raman and infrared spectra.", "Only a few kinds of bond are examined in naming a mode's motion, so it may also stretch others.", "The lines are at their harmonic, transverse frequencies. Stability away from Γ wasn't calculated. Intensities are areas, averaged over directions and for a mole of the formula as it's written. A relative one has the largest as 100, and is null where symmetry forbids the line. Brackets give the direction of the field that is absorbed. Only the main shares of the kinetic energy are given.", "The remaining notes are on the crystal's structure and ground state.", "The measured crystal that matches it was made under high pressure, and may be only metastable at normal pressure.", "A real form can lie above another if it is made at high pressure or temperature. DFT can also misrank two forms, as r²SCAN puts rutile above anatase, and hcp Co above bcc.", "The gap in r²SCAN is typically 20 to 30% too narrow, by our tests."], "values": {"infrared_active_lines": 18, "strongest_line_cm-1": 767, "its_intensity_km_per_mol": 4051, "total_intensity_km_per_mol": 11637, "highest_polar_longitudinal_frequency_cm-1": 1297, "lines": [{"frequency_cm-1": 250, "symmetry": "A1 (∥ c)", "relative_intensity": 0, "raman_active": true, "kinetic_energy": "N 78%, P 22%"}, {"frequency_cm-1": 263, "symmetry": "B1 (∥ a)", "relative_intensity": 0, "raman_active": true, "kinetic_energy": "P 68%, N 32%"}, {"frequency_cm-1": 290, "symmetry": "B2 (∥ b)", "relative_intensity": 0, "raman_active": true, "kinetic_energy": "N 79%, P 21%"}, {"frequency_cm-1": 321, "symmetry": "A2", "relative_intensity": null, "raman_active": true, "kinetic_energy": "P 75%, N 25%"}, {"frequency_cm-1": 418, "symmetry": "A1 (∥ c)", "relative_intensity": 1, "raman_active": true, "kinetic_energy": "N 55%, P 45%"}, {"frequency_cm-1": 458, "symmetry": "B2 (∥ b)", "relative_intensity": 4, "raman_active": true, "kinetic_energy": "N 81%, P 19%"}, {"frequency_cm-1": 513, "symmetry": "B2 (∥ b)", "relative_intensity": 23, "raman_active": true, "kinetic_energy": "N 67%, P 33%"}, {"frequency_cm-1": 536, "symmetry": "A1 (∥ c)", "relative_intensity": 15, "raman_active": true, "kinetic_energy": "N 67%, P 33%"}, {"frequency_cm-1": 605, "symmetry": "A2", "relative_intensity": null, "raman_active": true, "kinetic_energy": "N 92%", "motion": "stretches P–N"}, {"frequency_cm-1": 627, "symmetry": "A1 (∥ c)", "relative_intensity": 10, "raman_active": true, "kinetic_energy": "P 72%, N 28%"}, {"frequency_cm-1": 659, "symmetry": "B1 (∥ a)", "relative_intensity": 0, "raman_active": true, "kinetic_energy": "N 92%"}, {"frequency_cm-1": 683, "symmetry": "B2 (∥ b)", "relative_intensity": 4, "raman_active": true, "kinetic_energy": "P 68%, N 32%"}, {"frequency_cm-1": 701, "symmetry": "B2 (∥ b)", "relative_intensity": 11, "raman_active": true, "kinetic_energy": "P 69%, N 31%"}, {"frequency_cm-1": 767, "symmetry": "B1 (∥ a)", "relative_intensity": 100, "raman_active": true, "kinetic_energy": "N 62%, P 38%", "motion": "stretches P–N"}, {"frequency_cm-1": 821, "symmetry": "A2", "relative_intensity": null, "raman_active": true, "kinetic_energy": "N 83%, P 17%", "motion": "stretches P–N"}, {"frequency_cm-1": 899, "symmetry": "A1 (∥ c)", "relative_intensity": 8, "raman_active": true, "kinetic_energy": "N 61%, P 39%"}, {"frequency_cm-1": 941, "symmetry": "B2 (∥ b)", "relative_intensity": 52, "raman_active": true, "kinetic_energy": "N 73%, P 27%", "motion": "stretches P–N"}, {"frequency_cm-1": 1008, "symmetry": "A1 (∥ c)", "relative_intensity": 29, "raman_active": true, "kinetic_energy": "N 79%, P 21%", "motion": "stretches P–N"}, {"frequency_cm-1": 1162, "symmetry": "A1 (∥ c)", "relative_intensity": 1, "raman_active": true, "kinetic_energy": "N 90%", "motion": "stretches P–N"}, {"frequency_cm-1": 1166, "symmetry": "B2 (∥ b)", "relative_intensity": 1, "raman_active": true, "kinetic_energy": "N 94%", "motion": "stretches P–N"}, {"frequency_cm-1": 1194, "symmetry": "B1 (∥ a)", "relative_intensity": 26, "raman_active": true, "kinetic_energy": "N 72%, P 28%", "motion": "stretches P–N"}]}, "structure": {"cell": {"a": 2.616, "b": 12.933, "c": 4.433}, "sites": [["P", "2a", 0, 0, 0], ["P", "4d", 0, 0.3176, 0.1532], ["N", "2b", 0, 0.5, 0.6971], ["N", "4d", 0, 0.1039, 0.7769], ["N", "4d", 0, 0.2249, 0.427]], "relaxed_in": "r²SCAN", "starting_structure": "a measured one from the Crystallography Open Database"}, "ground_state": {"method": "r²SCAN", "program": "dft", "energy_above_hull_meV_per_atom": 88, "magnetic_order": "none"}, "notes_on_the_results": {"notes": ["The Born charges, as means over directions and each element's atoms, are 4.05 for P and −2.43 for N. A line's dipole needn't follow from the mean Born charges, since their principal values run from 2.50 to 5.11 for P and from −3.41 to −1.38 for N.", "The remaining notes are on the crystal's structure and ground state.", "The crystal lies 88 meV per atom above another structure of this formula, one from the Materials Project in space group C2/c."]}, "run_times": {"this_property": ["r²SCAN DFPT Γ-point phonons, permittivity and Born charges with their ground state (8 atoms, 135 k-points, further k-points of its own for the field's response): 12 s on 16 vCPUs (AMD EPYC)."]}}